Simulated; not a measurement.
{"formula": "Pt2AgAu9", "space_group": "P4/mmm", "property": "plasma frequency and Fermi velocity", "method": {"name": "r²SCAN", "program": "The DFT code and BoltzTraP2 26.3.1", "known_error": "In our tests on 28 metals, its plasma frequencies missed the measured ones by 13% in the median and were mostly too high, most of all in the magnets Fe and FeSn, at 1.7 and 2.6 times the measured."}, "notes": ["BoltzTraP2 interpolated the bands from 270 irreducible k-points. The sums over the Fermi surface are at 300 K, without spin–orbit coupling. The plasma frequency is Drude's, unscreened. All electrons are taken to have one mean free path λ, which isn't calculated. Correlations that make electrons heavier are left out."], "structure": {"cell": {"a": 4.105, "c": 12.165}, "sites": [["Pt", "2g", 0, 0, 0.3354], ["Ag", "1a", 0, 0, 0], ["Au", "1c", 0.5, 0.5, 0], ["Au", "2e", 0, 0.5, 0.5], ["Au", "2h", 0.5, 0.5, 0.3342], ["Au", "4i", 0, 0.5, 0.1693]], "relaxed_in": "r²SCAN", "starting_structure": "a calculated one from the Alexandria database"}, "values": {"plasma_frequency_eV": 6.43, "rms_fermi_velocity_1e5_m_per_s": 8.79, "resistivity_times_mean_free_path_1e-16_ohm_m2": 11.6, "lowest_plasma_frequency_eV": 6.34, "highest_plasma_frequency_eV": 6.62, "resistivity_times_mean_free_path_along_best_axis_1e-16_ohm_m2": 10.6, "resistivity_times_mean_free_path_along_worst_axis_1e-16_ohm_m2": 12.2}, "ground_state": {"method": "r²SCAN", "program": "dft", "energy_above_hull_meV_per_atom": 20, "magnetic_order": "none"}, "notes_on_the_results": {"notes": ["The plasma frequency is 6.34 eV in the ab plane and 6.62 along c, with a root mean square of 6.43. On their own k-mesh, these sums have 0.35 states per eV and atom at the Fermi level.", "The resistivity times λ is 12.2 × 10⁻¹⁶ Ω m² in the ab plane and 10.6 along c, with a harmonic mean of 11.6."]}, "run_times": {"this_property": ["r²SCAN single point with band energies (12 atoms, 256 k-points, bands at 50 k-points): 21 s on 4 vCPUs (AMD EPYC).", "r²SCAN single point with band energies, 4 runs (12 atoms, 256 k-points): from 10 s (bands at 112 k-points) to 34 s (bands at 320 k-points) on 16 vCPUs (AMD EPYC), summing to 87 s.", "BoltzTraP2, band interpolation and Boltzmann transport, 3 runs (12 atoms): from 16 s (10 bands, 270 irreducible k-points) to 19 s (10 bands, 112 irreducible k-points) on 4 vCPUs (Intel Xeon), summing to 52 s.", "Together these used 28 vCPU-minutes."]}}